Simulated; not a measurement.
{"formula": "Sc8Sb", "space_group": "I4/mmm", "property": "Mössbauer parameters", "of": {"nucleus": "121Sb"}, "method": {"name": "r²SCAN", "program": "dft", "known_error": "In our tests its isomer shifts missed 16 measured ones by 0.5 mm/s on average, and its quadrupole couplings missed 83 measured ones of various elements, three of them Sb's, by 10% in the median."}, "notes": ["The parameters are for atoms at rest. Velocities are for the γ ray of 37.13 keV. The coupling is eQVzz, for the ground level's tabulated quadrupole moment Q of −543 mb (Stone, IAEA, INDC(NDS)-0833, 2021).", "The hyperfine field rests on the calculated magnetic order, leaves out its orbital and dipolar parts, and isn't given as a value. At Sb in Pd₂MnSb it was 15% too large (Phys. Rev. C 13, OSTI 7362589).", "The isomer shift is against InSb, from the density at the nucleus by a straight line that is fitted to the measured shifts of 16 sites. In our tests that line put InSb itself at +0.47 mm/s, and not at zero. How well it ranks similar crystals hasn't been tested.", "Spin–orbit coupling is left out, which can move the gradients at and beside Sb. In our tests it moved some heavy elements' by next to nothing, and Bi's in Bi₂Se₃ by over half.", "The gradients are those of the magnetic state, whose order, uneven filling of the orbitals or slight distortion can give a site a gradient or an asymmetry that the structure's symmetry forbids."], "caution": "The crystal's structure or ground state is in some doubt; see the notes after the results.", "values": {"sites": {"Sb": {"isomer_shift_mm_per_s": 2.06, "quadrupole_coupling_mm_per_s": 1.63, "Vzz_1e21_V_per_m2": -3.71, "asymmetry": 0, "Vzz_axis": "along c", "contact_hyperfine_field_T": null}}}, "structure": {"cell": {"a": 9.873, "c": 4.437}, "sites": [["Sc", "8h", 0.3394, 0.3394, 0], ["Sc", "8i", 0.3298, 0, 0], ["Sb", "2a", 0, 0, 0]], "relaxed_in": "r²SCAN", "starting_structure": "a calculated one from the Alexandria database"}, "ground_state": {"method": "r²SCAN", "program": "dft", "energy_above_hull_meV_per_atom": 96, "magnetic_order": "antiferromagnetic", "kind_of_order_is_decided_in_this_method": false}, "notes_on_the_results": {"notes": ["At Sb the calculation gives a contact hyperfine field of size 12.8 T.", "By Löwdin's projections, Sb's valence shell holds 1.58 s and 4.08 p electrons, of which the p orbital along the axis of Vzz holds 1.38 electrons, and the two across it 1.35 each on average. These counts move charge from anions to cations, so they compare only between sites with like neighbours, and to about 0.03 electron. In our tests an imbalance of under 0.2 electron followed the gradient poorly. In a few test crystals an s electron was worth about −19 mm/s of shift, and a p electron +1.", "The remaining notes are on the crystal's structure and ground state.", "The magnetic order is undecided, since the lowest states are too close to rank with confidence. DFT often gives a metal weak moments that the real one lacks, so this one's may not be real."]}, "run_times": {"this_property": ["r²SCAN single point with electric field gradients, 2 runs (18 atoms, spin-polarised): 54 s (275 k-points) and 96 s (448 k-points) on 16 vCPUs (AMD EPYC).", "r²SCAN single point (18 atoms, 324 k-points, spin-polarised): 1.8 min on 16 vCPUs (AMD EPYC).", "Together these used 69 vCPU-minutes."]}}